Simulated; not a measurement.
{"formula": "LuSBr", "space_group": "Pmmn", "property": "effective masses", "method": {"name": "r²SCAN+rVV10 without spin–orbit coupling or phonons, as the bare bands' conductivity masses, averaged over each edge's carriers at 300 K", "program": "The DFT code and BoltzTraP2 26.3.1", "known_error": "In our tests against HSE06 with spin–orbit coupling, r²SCAN's mean masses were 8% off for the electrons of 12 semiconductors and 13% off for the holes of nine, which were mostly too light."}, "notes": ["The layers lie in the ab plane.", "A carrier's mass is the harmonic mean over directions.", "The distance to the next band is the least at one k-point, among the states within 0.1 eV of the edge.", "The remaining notes are on the crystal's structure and ground state.", "The gap in r²SCAN+rVV10 is typically 20 to 30% too narrow, by our tests."], "caution": "The crystal's structure or ground state is in some doubt; see the notes after the results.", "values": {"electron_mass_mₑ": 0.67, "electron_masses_by_direction_mₑ": {"along a": 0.36, "along c": 0.96, "along b": 1.4}, "electron_mass_within_layers_mₑ": 0.58, "electron_density_of_states_mass_mₑ": 0.78, "effective_density_of_conduction_states_at_300_K_per_cm3": 1.7e+19, "conduction_bottom_at": "Γ", "distance_to_the_next_conduction_band_eV": 0.59, "hole_mass_mₑ": 0.73, "hole_masses_by_direction_mₑ": {"along b": 0.42, "along a": 0.69, "along c": 4.6}, "hole_mass_within_layers_mₑ": 0.52, "hole_density_of_states_mass_mₑ": 1.3, "effective_density_of_valence_states_at_300_K_per_cm3": 3.6e+19, "valence_top_at": "Γ", "distance_to_the_next_valence_band_eV": 0.0}, "structure": {"origin_choice": 2, "cell": {"a": 3.928, "b": 5.26, "c": 7.991}, "sites": [["Lu", "2a", 0.25, 0.25, 0.1355], ["S", "2b", 0.25, 0.75, 0.0922], ["Br", "2b", 0.25, 0.75, 0.6246]], "relaxed_in": "r²SCAN+rVV10", "starting_structure": "a calculated one from the Materials Project"}, "ground_state": {"method": "r²SCAN+rVV10", "program": "dft", "energy_above_hull_meV_per_atom": 0, "magnetic_order": "none"}, "notes_on_the_results": {"notes": ["The remaining notes are on the crystal's structure and ground state.", "Learned potentials relaxed some other structures of this formula and put them higher, and DFT didn't calculate them, so one may still be lower."]}, "run_times": {"this_property": ["r²SCAN+rVV10 single point with band energies (6 atoms, 48 k-points, bands at 69 k-points): 10 s on 4 vCPUs (AMD EPYC).", "r²SCAN+rVV10 single point with band energies, 5 runs (6 atoms, 48 k-points): from 6 s (bands at 252 k-points) to 9 s (bands at 276 k-points) on 16 vCPUs, summing to 34 s.", "BoltzTraP2, band interpolation and Boltzmann transport (6 atoms, 5 bands, 823 irreducible k-points): 29 s on 4 vCPUs (Intel Xeon).", "Together these used 12 vCPU-minutes."]}}